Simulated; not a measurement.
{"material": "Pnma Ni₂Ge(100) on Fm-3m Cu(110)", "family": "joints between two conductors", "design": {"substrate": "Cu", "film": "Ni2Ge", "fit": 1}, "method": "One abrupt interface between two stoichiometric slabs in vacuum, at 0 K, with the film strained to the substrate. Indices are on the axes of each space group's standard setting. Each crystal was relaxed beforehand in r²SCAN+rVV10 in VASP. The learned potential PET-MAD ranked its faces and endings, and with D3 chose the arrangement, and but for magnetic metals and some other magnets set the film's thinning and inner displacements and each slab's far face, which DFT holds as they are. r²SCAN+rVV10 in our DFT code (PAW, 480 eV, dipole correction) relaxed up to 6 Å on each side of the interface, and the same atoms of each slab alone, for up to three pairs of endings. The values are those of the pair with the highest work of separation less the cost of its two cuts, which is the potential's less what the bare slabs gain in DFT.", "check_against_measurements": {"summary": "The works were compared with published values for 30 pairs. The 6 pairs of solid elements, whose values rest on estimated surface energies, were 0.27 J/m² off (root mean square), but the 24 of a metal on a carbide, nitride or boride, mostly measured as liquid drops and then raised by 28% (the median by which the solid metals' calculated surface energies exceed their liquids' measured surface tensions), were 1.3 J/m² too high on average, and their differences hardly beat predicting none (1.15 against 1.26 J/m²). The work functions of 41 faces, nearly all of elements, were 0.31 eV off, and 0.11 eV too low on average. Works between other compounds, and the distance, are unchecked. About a fifth of the library was added after this comparison: most of its magnets, ordered alloys and semimetals, every crystal of over 24 atoms, and those with Pr, Nd or a noble gas.", "properties": {"work of separation": {"bar": "missed, with an error in a change of 1.18 J/m², against a bar of 0.45 and 1.44 for predicting no change", "least_change_taken_as_resolved": "1.45 J/m²"}, "contact potential": {"bar": "missed, with an error in a change of 0.41 eV, against a bar of 0.30 and 0.82 for predicting no change", "least_change_taken_as_resolved": "0.45 eV"}}}, "warnings": ["Nothing tests how far the two crystals would react in time, or whether this interface could be grown. Other faces, endings or oxygen contents can give very different values."], "substrate": {"formula": "Cu", "space_group": "Fm-3m", "lattice_lengths_A": [3.569, 3.569, 3.569], "face": "(110)", "cells_in_the_ending": 1, "outer_planes_before_relaxing": "Cu, Cu at 1.3 Å, Cu at 2.5 Å", "bare_work_function_eV": 4.55}, "film": {"formula": "Ni2Ge", "space_group": "Pnma", "lattice_lengths_A": [5.055, 3.787, 7.165], "face": "(100)", "cells_in_the_ending": 1, "outer_planes_before_relaxing": "Ni, NiGe at 0.7 Å, NiGe at 1.3 Å, Ni at 2.1 Å", "on_the_relaxed_bare_face": "each element's outermost atom lies at a depth of 0.0 Å for Ni and 0.4 Å for Ge", "note": "The lattice lengths are the unstrained crystal's, and the bare levels the strained film's.", "bare_work_function_eV": 4.85}, "fit": "2 cells of Ni₂Ge(100) on 6 of Cu(110), with [001] along [001], in 54.1 Å² and 120 atoms; the film is strained by +0.0% and −0.4% in the plane and +0.5% along its normal", "values": {"work_of_separation_J_per_m2": 3.01, "shortest_distance_across_A": 2.35, "contact_potential_eV": 0.3}, "standard_errors": {}, "definitions": {"work_of_separation_J_per_m2": "The energy to part the interface into two relaxed slabs, with the film still strained.", "shortest_distance_across_A": "The shortest distance between an atom of the substrate and one of the film.", "contact_potential_eV": "The film's work function less the substrate's, on the bare faces that join."}, "search": ["the learned potential PET-MAD, with D3's dispersion, relaxed 32 placings, and has a work of separation of 3.21 J/m² for this one", "Ni₂Ge ends, before relaxing and in one cell of its face, in Ni, NiGe at 0.7 Å, NiGe at 1.3 Å, Ni at 2.1 Å"], "other_endings": [], "bonding": "shortest distance across 2.35 Å (Ge–Cu, the film's atom first); contacts within 1.17 times their covalent radii and 0.7 Å of both atoms' shortest: Ge–Cu 13.0 per nm² at 2.35–2.72 Å, Ni–Cu 31.5 per nm² at 2.39–2.98 Å", "structure": {"cell_A": [[0.0, 7.139, 0.0], [-7.572, 0.0, 0.0], [0.0, 0.0, 38.4]], "symbols": "Cu Cu Cu Cu Cu Cu Cu Cu Cu Cu Cu Cu Cu Cu Cu Cu Cu Cu Cu Cu Cu Cu Cu Cu Cu Cu Cu Cu Cu Cu Cu Cu Cu Cu Cu Cu Cu Cu Cu Cu Cu Cu Cu Cu Cu Cu Cu Cu Cu Cu Cu Cu Cu Cu Cu Cu Cu Cu Cu Cu Ni Ni Ge Ge Ni Ni Ni Ni Ge Ge Ni Ni Ni Ni Ge Ge Ni Ni Ni Ni Ge Ge Ni Ni Ni Ni Ge Ge Ni Ni Ni Ni Ge Ge Ni Ni Ni Ni Ge Ge Ni Ni Ni Ni Ge Ge Ni Ni Ni Ni Ge Ge Ni Ni Ni Ni Ge Ge Ni Ni", "substrate_atoms": 60, "positions_from_the_learned_potential_A": [[-3.78, 1.78, 7.06], [-5.04, 7.14, 8.2], [-3.78, 1.78, 9.5], [-5.05, 7.14, 10.73], [-3.79, 1.78, 11.97], [-5.04, 7.14, 13.21], [-3.78, 1.78, 14.49], [-5.04, 7.13, 15.67], [-3.75, 1.79, 17.02], [-5.06, 0.04, 18.09], [-3.78, 5.35, 7.06], [-5.04, 3.57, 8.2], [-3.78, 5.35, 9.5], [-5.05, 3.57, 10.73], [-3.79, 5.35, 11.97], [-5.04, 3.57, 13.21], [-3.77, 5.35, 14.47], [-5.04, 3.58, 15.67], [-3.78, 5.36, 16.99], [-5.11, 3.52, 18.08], [-1.26, 1.78, 7.06], [-2.52, 7.14, 8.2], [-1.26, 1.78, 9.5], [-2.52, 7.14, 10.73], [-1.26, 1.78, 11.97], [-2.53, 0.01, 13.24], [-1.27, 1.78, 14.48], [-2.53, 0.0, 15.77], [-1.29, 1.78, 17.01], [-2.52, 7.1, 18.36], [-1.26, 5.35, 7.06], [-2.52, 3.57, 8.2], [-1.26, 5.35, 9.5], [-2.52, 3.57, 10.73], [-1.26, 5.35, 11.97], [-2.53, 3.56, 13.24], [-1.28, 5.36, 14.47], [-2.52, 3.57, 15.78], [-1.26, 5.36, 16.98], [-2.52, 3.65, 18.36], [-6.31, 1.78, 7.06], [-7.57, 7.14, 8.2], [-6.31, 1.78, 9.5], [-7.57, 7.14, 10.73], [-6.31, 1.78, 11.97], [-0.01, 7.14, 13.21], [-6.31, 1.79, 14.41], [-0.0, 7.13, 15.67], [-6.31, 1.77, 16.85], [-7.55, 0.05, 18.09], [-6.31, 5.35, 7.06], [-7.57, 3.57, 8.2], [-6.31, 5.35, 9.5], [-7.57, 3.57, 10.73], [-6.31, 5.35, 11.97], [-0.01, 3.57, 13.21], [-6.31, 5.35, 14.45], [-0.0, 3.58, 15.67], [-6.31, 5.36, 16.97], [-7.52, 3.52, 18.07], [-2.5, 1.5, 31.34], [-2.5, 4.03, 30.65], [-2.5, 6.34, 30.86], [-4.4, 2.77, 30.88], [-4.4, 0.48, 30.12], [-4.4, 5.21, 29.53], [-2.5, 2.08, 28.99], [-2.5, 6.74, 28.46], [-2.5, 4.4, 28.28], [-4.4, 0.88, 27.85], [-4.4, 3.21, 27.62], [-4.4, 5.71, 26.99], [-2.51, 1.62, 26.52], [-2.51, 4.11, 25.91], [-2.51, 6.45, 25.71], [-4.4, 2.88, 25.31], [-4.4, 0.54, 25.11], [-4.42, 5.18, 24.47], [-2.51, 2.12, 24.05], [-2.51, 6.78, 23.35], [-2.5, 4.43, 23.25], [-4.43, 0.87, 22.76], [-4.39, 3.21, 22.57], [-4.48, 5.69, 21.95], [-2.51, 1.69, 21.57], [-2.51, 4.11, 20.95], [-2.51, 6.43, 20.72], [-4.33, 2.86, 20.19], [-4.37, 0.58, 20.32], [-4.21, 5.28, 19.47], [-6.29, 1.5, 31.34], [-6.29, 4.03, 30.65], [-6.29, 6.34, 30.86], [-0.61, 2.77, 30.88], [-0.61, 0.48, 30.12], [-0.61, 5.21, 29.53], [-6.29, 2.08, 28.99], [-6.29, 6.74, 28.46], [-6.29, 4.4, 28.28], [-0.61, 0.88, 27.85], [-0.61, 3.21, 27.62], [-0.61, 5.71, 26.99], [-6.29, 1.62, 26.52], [-6.29, 4.11, 25.91], [-6.29, 6.45, 25.71], [-0.61, 2.88, 25.31], [-0.61, 0.54, 25.11], [-0.59, 5.18, 24.47], [-6.29, 2.17, 24.02], [-6.29, 6.79, 23.42], [-6.29, 4.46, 23.06], [-0.58, 0.87, 22.76], [-0.62, 3.21, 22.56], [-0.54, 5.69, 21.95], [-6.29, 1.71, 21.49], [-6.3, 4.12, 20.67], [-6.3, 6.42, 20.17], [-0.68, 2.86, 20.18], [-0.65, 0.57, 20.32], [-0.8, 5.28, 19.46]], "relaxed_positions_A": [[-3.78, 1.78, 7.06], [-5.04, 7.14, 8.2], [-3.78, 1.78, 9.5], [-5.05, 7.14, 10.73], [-3.79, 1.78, 11.97], [-5.04, 7.13, 13.24], [-3.78, 1.78, 14.51], [-5.04, 7.12, 15.73], [-3.75, 1.77, 17.08], [-5.06, 0.02, 18.15], [-3.78, 5.35, 7.06], [-5.04, 3.57, 8.2], [-3.78, 5.35, 9.5], [-5.05, 3.57, 10.73], [-3.79, 5.35, 11.97], [-5.04, 3.57, 13.24], [-3.77, 5.34, 14.51], [-5.04, 3.56, 15.73], [-3.78, 5.35, 17.06], [-5.1, 3.51, 18.15], [-1.26, 1.78, 7.06], [-2.52, 7.14, 8.2], [-1.26, 1.78, 9.5], [-2.52, 7.14, 10.73], [-1.26, 1.78, 11.97], [-2.52, -0.01, 13.26], [-1.26, 1.78, 14.51], [-2.52, -0.01, 15.81], [-1.29, 1.77, 17.07], [-2.52, 7.09, 18.4], [-1.26, 5.35, 7.06], [-2.52, 3.57, 8.2], [-1.26, 5.35, 9.5], [-2.52, 3.57, 10.73], [-1.26, 5.35, 11.97], [-2.52, 3.56, 13.26], [-1.27, 5.34, 14.51], [-2.52, 3.56, 15.83], [-1.26, 5.35, 17.06], [-2.52, 3.64, 18.44], [-6.31, 1.78, 7.06], [-7.57, 7.14, 8.2], [-6.31, 1.78, 9.5], [-7.57, 7.14, 10.73], [-6.31, 1.78, 11.97], [-0.0, 7.13, 13.24], [-6.31, 1.78, 14.45], [-0.0, 7.12, 15.73], [-6.3, 1.76, 16.92], [-7.54, 0.02, 18.15], [-6.31, 5.35, 7.06], [-7.57, 3.57, 8.2], [-6.31, 5.35, 9.5], [-7.57, 3.57, 10.73], [-6.31, 5.35, 11.97], [-0.0, 3.57, 13.24], [-6.31, 5.35, 14.49], [-0.0, 3.56, 15.73], [-6.31, 5.34, 17.01], [-7.52, 3.51, 18.15], [-2.51, 1.53, 31.45], [-2.51, 4.06, 30.77], [-2.51, 6.38, 30.98], [-4.4, 2.8, 31.0], [-4.4, 0.52, 30.24], [-4.4, 5.24, 29.65], [-2.51, 2.12, 29.11], [-2.51, 6.77, 28.58], [-2.51, 4.43, 28.4], [-4.4, 0.92, 27.97], [-4.4, 3.25, 27.74], [-4.4, 5.75, 27.11], [-2.51, 1.65, 26.64], [-2.51, 4.15, 26.03], [-2.51, 6.48, 25.83], [-4.4, 2.91, 25.43], [-4.4, 0.58, 25.23], [-4.42, 5.2, 24.56], [-2.51, 2.2, 24.14], [-2.51, 6.83, 23.49], [-2.51, 4.49, 23.33], [-4.44, 0.91, 22.86], [-4.4, 3.25, 22.65], [-4.46, 5.77, 22.07], [-2.51, 1.68, 21.64], [-2.51, 4.13, 21.05], [-2.51, 6.46, 20.77], [-4.34, 2.9, 20.3], [-4.37, 0.6, 20.36], [-4.24, 5.27, 19.59], [-6.3, 1.53, 31.45], [-6.29, 4.06, 30.77], [-6.29, 6.38, 30.98], [-0.62, 2.8, 31.0], [-0.61, 0.52, 30.24], [-0.61, 5.24, 29.65], [-6.29, 2.12, 29.11], [-6.29, 6.77, 28.58], [-6.29, 4.43, 28.4], [-0.62, 0.92, 27.97], [-0.61, 3.25, 27.74], [-0.62, 5.75, 27.11], [-6.3, 1.65, 26.64], [-6.3, 4.15, 26.03], [-6.3, 6.48, 25.83], [-0.62, 2.91, 25.43], [-0.62, 0.58, 25.23], [-0.6, 5.2, 24.56], [-6.3, 2.25, 24.12], [-6.3, 6.83, 23.55], [-6.3, 4.52, 23.14], [-0.58, 0.91, 22.86], [-0.62, 3.25, 22.65], [-0.56, 5.77, 22.07], [-6.3, 1.7, 21.57], [-6.3, 4.15, 20.79], [-6.3, 6.44, 20.26], [-0.68, 2.9, 20.3], [-0.65, 0.6, 20.36], [-0.78, 5.27, 19.58]], "largest_force_eV_per_A": 0.023}, "run_times": ["structure search with the learned potential PET-MAD and D3 (120 atoms): 130 s on 16 vCPUs (AMD EPYC).", "r²SCAN+rVV10 relaxation of a slab in our DFT code, 3 runs (60 to 120 atoms): 50 to 177 s each on 16 vCPUs (AMD EPYC).", "r²SCAN+rVV10 single point of a slab in our DFT code, 3 runs (60 to 120 atoms): 82 to 355 s each on 16 vCPUs (AMD EPYC, Intel Xeon)."]}